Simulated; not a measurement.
{"formula": "K3LaAc2S6", "space_group": "C2/m", "property": "electric field gradients and quadrupole couplings", "method": {"name": "r²SCAN+rVV10", "program": "dft", "known_error": "In our tests on 74 crystals, 83 quadrupole couplings of various elements lay typically 10% from the measured ones, and within 25% four times in five, though small ones can be far off."}, "notes": ["The gradients are for atoms at rest. Vzz is the tensor's principal value of largest size. A coupling is the size of eQVzz/h, for the isotope's tabulated quadrupole moment Q (Stone, IAEA, INDC(NDS)-0833, 2021). A site's number counts its element's sites in the structure's order.", "We haven't compared a gradient at Ac with measurement, so the known error doesn't cover it.", "The values leave out spin–orbit coupling.", "The remaining notes are on the crystal's structure and ground state.", "The gap in r²SCAN+rVV10 is typically 20 to 30% too narrow, by our tests."], "structure": {"cell": {"a": 19.249, "b": 4.363, "c": 8.856, "beta": 104.42}, "sites": [["K", "2a", 0, 0, 0], ["K", "4i", 0.3336, 0, 0.6663], ["La", "2c", 0, 0, 0.5], ["Ac", "4i", 0.3344, 0, 0.1691], ["S", "4i", 0.1565, 0, 0.5964], ["S", "4i", 0.1733, 0, 0.0664], ["S", "4i", 0.4941, 0, 0.276]], "relaxed_in": "r²SCAN+rVV10", "starting_structure": "a calculated one from the Alexandria database"}, "values": {"sites": {"K1": {"Vzz_1e21_V_per_m2": -0.77, "asymmetry": 0.77, "isotope": "39K", "quadrupole_coupling_size_MHz": 1.12, "highest_NQR_line_MHz": 0.614}, "K2": {"Vzz_1e21_V_per_m2": -0.81, "asymmetry": 0.41, "isotope": "39K", "quadrupole_coupling_size_MHz": 1.18, "highest_NQR_line_MHz": 0.608}, "La": {"Vzz_1e21_V_per_m2": 5.67, "asymmetry": 0.16, "Vzz_axis": "at 66° to its shortest bond (to S)", "isotope": "139La", "quadrupole_coupling_size_MHz": 28.3, "highest_NQR_line_MHz": 6.04}, "Ac": {"Vzz_1e21_V_per_m2": 13.8, "asymmetry": 0.16}, "S1": {"Vzz_1e21_V_per_m2": 0.65, "asymmetry": 0.77, "isotope": "33S", "quadrupole_coupling_size_MHz": 1.1, "highest_NQR_line_MHz": 0.6}, "S2": {"Vzz_1e21_V_per_m2": -0.23, "asymmetry": 0.71, "isotope": "33S", "quadrupole_coupling_size_MHz": 0.386, "highest_NQR_line_MHz": 0.209}, "S3": {"Vzz_1e21_V_per_m2": -0.73, "asymmetry": 0.16, "isotope": "33S", "quadrupole_coupling_size_MHz": 1.22, "highest_NQR_line_MHz": 0.614}}}, "ground_state": {"method": "r²SCAN+rVV10", "program": "dft", "energy_above_hull_meV_per_atom": 3, "magnetic_order": "none"}, "run_times": {"this_property": ["r²SCAN+rVV10 single point with electric field gradients (12 atoms, 120 k-points): 23 s on 16 vCPUs (Intel Xeon)."]}}